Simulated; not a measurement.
{"formula": "LiInSi2O6", "space_group": "C2/c", "property": "lattice thermal conductivity", "of": {"temperature_K": 600}, "method": {"name": "the phonons' Boltzmann equation with three-phonon, four-phonon and isotope scattering, and wave-like tunnelling between branches, on forces from r²SCAN", "program": "The DFT code, phono3py 4.13 and FourPhonon 1.3, with our own scripts for the force constants", "known_error": "In our test of r²SCAN near 300 K on 7 crystals with such strongly damped phonons, it was typically a factor of 1.4 from the measured value, and mostly too low."}, "notes": ["The conductivity is a mean over directions, for the perfect lattice as it is at 0 K, whether or not that survives to this temperature.", "The force constants were fitted to the forces in 70 randomly displaced supercells, with Born charges found by perturbation theory with r²SCAN.", "The strongest bonds set the cubic forces' share, which says little of a loosely held atom.", "The carriers' medians are weighted by the heat that each mode carries, and that of the free path needn't be the product of the other two. These medians follow whichever modes still carry the heat, so more scattering can raise them.", "The carriers' speed along a direction is only its part that way, and the figures that name no direction are of the mean.", "Branches are counted from the lowest at each wavevector.", "The phonons' mesh has 350 wavevectors, and a listed mode's share of the heat is that of all its equivalent wavevectors together. The modes nearest Γ also stand for the longer waves that the mesh misses, so their shares, and those of the lowest frequencies, depend on the mesh. The four-phonon rates are sampled at random, so the lifetime and share of a mode that is scattered mostly that way can be far off.", "Tunnelling between branches is in the conductivity, and is left out of the shares of the heat and of the medians.", "An element's sites are numbered in the order in which the structure lists them.", "Wavevectors q are in the reciprocal axes of the conventional cell.", "The remaining notes are on the crystal's structure and ground state.", "The gap in r²SCAN is typically 20 to 30% too narrow, by our tests."], "caution": "Some of these results are doubtful; see the notes after them.", "values": {"conductivity_W_per_m_K": 4.0, "conductivity_by_axis_W_per_m_K": {"a": 3.1, "b": 3.3, "c": 5.8}, "principal_conductivities_W_per_m_K": [2.9, 3.3, 5.8], "isotopically_pure_conductivity_W_per_m_K": 4.0, "conductivity_in_100_nm_grains_W_per_m_K": 3.3, "conductivity_by_axis_within_one_100_nm_grain_W_per_m_K": {"a": 2.6, "b": 2.5, "c": 5.0}, "frequency_below_which_heat_is_carried_in_100_nm_grains_cm-1": {"50%": 86, "90%": 520}, "percent_of_heat_by_the_lowest_three_branches_in_100_nm_grains": 59, "lattice_thermal_diffusivity_mm2_per_s": 1.2, "isochoric_heat_capacity_MJ_per_m3_K": 3.21, "heat_carriers": {"median_free_path_nm": 16, "median_speed_km_per_s": 3.6, "median_lifetime_ps": 4.3, "percent_of_heat_capacity_that_carries_half_the_heat": 0.78}, "heat_carriers_along_the_best_direction": {"median_speed_km_per_s": 2.9, "median_lifetime_ps": 2.0, "percent_of_heat_capacity_that_carries_half_the_heat": 1.3}, "heat_carriers_along_the_worst_direction": {"median_speed_km_per_s": 2.3, "median_lifetime_ps": 5.5, "percent_of_heat_capacity_that_carries_half_the_heat": 0.29}, "frequency_below_which_heat_is_carried_cm-1": {"50%": 77, "90%": 352}, "percent_of_heat_by_frequency_cm-1": {"0 to 100": 65, "100 to 200": 16, "200 to 300": 8, "300 to 400": 2, "400 to 500": 1, "500 to 600": 1, "600 to 700": 2, "700 to 800": 2, "over 800": 4}, "percent_of_heat_by_branch": {"1": 26, "2": 22, "3": 19, "4": 2, "5": 2, "6": 2, "7 to 60": 27}, "modes_that_carry_the_most_heat": [{"branch": 3, "at": "q = (0, 1/5, 0)", "equivalent_wavevectors": 2, "frequency_cm-1": 45, "speed_km_per_s": 6.0, "lifetime_ps": 21, "percent_of_heat": 4.2}, {"branch": 3, "at": "q = (1/5, 0, 0)", "equivalent_wavevectors": 2, "frequency_cm-1": 48, "speed_km_per_s": 6.4, "lifetime_ps": 12, "percent_of_heat": 2.5}, {"branch": 1, "at": "q = (1/5, 0, 0)", "equivalent_wavevectors": 2, "frequency_cm-1": 28, "speed_km_per_s": 4.0, "lifetime_ps": 26, "percent_of_heat": 2.2}, {"branch": 2, "at": "q = (1/5, 1/5, 0)", "equivalent_wavevectors": 4, "frequency_cm-1": 42, "speed_km_per_s": 4.0, "lifetime_ps": 13, "percent_of_heat": 2.0}, {"branch": 1, "at": "q = (1/5, 1/5, 0)", "equivalent_wavevectors": 4, "frequency_cm-1": 30, "speed_km_per_s": 2.9, "lifetime_ps": 24, "percent_of_heat": 2.0}, {"branch": 2, "at": "q = (0, 0, 1/7)", "equivalent_wavevectors": 2, "frequency_cm-1": 39, "speed_km_per_s": 3.8, "lifetime_ps": 20, "percent_of_heat": 1.9}, {"branch": 3, "at": "q = (1/5, 1/5, 0)", "equivalent_wavevectors": 4, "frequency_cm-1": 70, "speed_km_per_s": 6.0, "lifetime_ps": 5.5, "percent_of_heat": 1.9}, {"branch": 1, "at": "q = (0, 0, 1/7)", "equivalent_wavevectors": 2, "frequency_cm-1": 34, "speed_km_per_s": 3.6, "lifetime_ps": 22, "percent_of_heat": 1.9}], "heat_capacity_weighted_anharmonic_linewidth_percent_of_frequency": 4.3, "cubic_forces_at_classical_thermal_displacements_percent_of_harmonic": 19, "four_phonon_percent_of_heat_carrying_phonons_scattering": 16, "tunnelling_percent_of_conductivity": 18}, "structure": {"cell": {"a": 9.813, "b": 9.103, "c": 5.392, "beta": 110.57}, "sites": [["Li", "4e", 0, 0.242, 0.25], ["In", "4e", 0, 0.8918, 0.25], ["Si", "8f", 0.1979, 0.4151, 0.7192], ["O", "8f", 0.1229, 0.083, 0.1641], ["O", "8f", 0.1267, 0.2569, 0.6304], ["O", "8f", 0.1466, 0.4805, 0.9554]], "relaxed_in": "r²SCAN", "starting_structure": "a measured one from the Crystallography Open Database"}, "ground_state": {"method": "r²SCAN", "program": "dft", "energy_above_hull_meV_per_atom": 0, "magnetic_order": "none"}, "notes_on_the_results": {"notes": ["The direction of the lowest principal value lies 4° from the normal to b and c.", "The conductivity would be 18% higher without four-phonon scattering, and 1% lower in the relaxation-time approximation.", "Our own correction for the longest sound waves, which phono3py's mesh samples poorly, gives 12% of the conductivity.", "The grains' walls are taken to scatter every phonon. The conductivity in grains includes 0.73 W/(m K) of tunnelling, which was calculated again with the walls' scattering added to the modes' widths. The values by axis within one grain include tunnelling.", "Tunnelling isn't calculated again for the mean values without four-phonon scattering and with one isotope of each element, but is held at 0.72 W/(m K).", "By the fitted force constants, the lowest optical mode at Γ is 103 cm⁻¹, with 71% of its kinetic energy on In, 16% on O and 13% on Si; and the lowest mode of the waves that double the cell, at the zone-boundary point q = (1, 0, 0), is 47 cm⁻¹, with 66% of its kinetic energy on O (51% on O3), 22% on In and 11% on Si. A mode can be low because its atoms are heavy, so these shares needn't show which atom is held most loosely.", "At 600 K its phonons are strongly damped. Heat then also shifts their frequencies, which is left out, and can change the value by a third or more.", "A separate calculation of its harmonic spectrum, by frozen waves, found no imaginary mode at its own wavevectors."]}, "run_times": {"this_property": ["Drawing of randomly displaced supercells: 3 s on 4 vCPUs (Intel Xeon).", "r²SCAN single point, 68 runs: from 6 s (60 atoms, 2×2×2 k-mesh) to 19 s (100 atoms, 2×2×2 k-mesh) on 16 vCPUs (AMD EPYC), summing to 11 min.", "r²SCAN single point, 6 runs: from 12 s (60 atoms, 6 k-points) to 17 s (100 atoms, 2 k-points) on 4 vCPUs (AMD EPYC), summing to 90 s.", "r²SCAN DFPT permittivity and Born charges with their ground state (20 atoms, 45 k-points, further k-points of its own for the field's response): 14 s on 16 vCPUs (AMD EPYC).", "phono3py and FourPhonon, phonon Boltzmann transport with three-phonon scattering and randomly sampled four-phonon processes, after a fit of force constants to given forces (20 atoms, 350 three-phonon q-points): 4.2 min on 16 vCPUs (AMD EPYC).", "Together these used 4.4 vCPU-hours."]}}